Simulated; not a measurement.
{"material": "amorphous Si₅₀Y₂₉La₂₁ oxide", "nominal_atomic_percent": {"La": 7.64, "O": 63.64, "Si": 18.18, "Y": 10.55}, "how_its_cells_were_made": "The learned potential PET-MAD-S 1.6 cooled 6 melts of about 99 atoms (starting temperature 3900 to 4300 K) at 86 to 95 K/ps, with its pressure corrected to DFT's, to 45% of their starting temperature, and then to 300 K in a few ps. VASP, in r²SCAN+rVV10 without spin, then relaxed each glass's atoms and volume at 0 K. Springs kept the hot anions from pairing. So fast a quench leaves more disorder than a real glass has, and the composition may really crystallise or unmix.", "cell": "Number 5 of 6. One cell's values scatter about the glass's.", "atoms_in_the_cell": {"La": 8, "O": 63, "Si": 18, "Y": 10}, "structure": {"method": "A learned potential's quench, last relaxed in r²SCAN+rVV10 by our DFT code.", "cubic_cell_side_angstrom": 10.952, "positions_angstrom": {"La": [[1.02, 7.72, 1.05], [1.15, 4.11, 6.02], [7.96, 10.13, 3.68], [6.72, 8.21, 8.11], [9.18, 2.52, 3.86], [0.69, 10.77, 5.78], [6.26, 3.98, 9.52], [6.56, 5.18, 5.58]], "O": [[1.32, 4.86, 1.81], [10.03, 0.47, 4.1], [8.8, 1.97, 8.68], [6.73, 3.42, 4.13], [3.75, 2.59, 5.68], [4.87, 10.18, 0.84], [7.49, 8.76, 5.7], [2.94, 10.46, 6.91], [1.68, 8.43, 5.1], [4.2, 7.98, 2.49], [10.14, 1.5, 10.75], [5.73, 1.75, 8.21], [10.82, 6.97, 3.5], [7.96, 5.25, 10.52], [9.67, 6.97, 0.6], [5.68, 5.87, 7.94], [8.94, 5.18, 2.27], [10.05, 8.48, 5.41], [4.38, 4.92, 10.88], [5.35, 0.14, 6.21], [6.0, 6.14, 1.64], [3.87, 5.0, 2.56], [3.3, 8.12, 10.7], [5.79, 6.88, 4.14], [1.44, 9.53, 2.28], [4.17, 5.48, 5.89], [1.04, 6.62, 9.97], [7.54, 3.85, 7.33], [2.06, 5.83, 4.19], [3.03, 6.45, 8.1], [6.93, 8.5, 2.3], [7.16, 1.32, 2.77], [8.05, 10.83, 10.56], [6.16, 8.28, 10.47], [4.59, 1.83, 3.26], [5.82, 3.5, 1.66], [4.2, 2.03, 10.47], [7.65, 1.37, 6.34], [1.38, 1.88, 6.84], [2.27, 3.26, 3.68], [9.34, 9.76, 1.97], [4.51, 8.44, 6.79], [6.97, 10.49, 8.22], [3.76, 4.02, 8.15], [8.5, 6.78, 7.06], [9.85, 2.74, 6.39], [9.17, 8.53, 9.1], [0.64, 4.36, 8.32], [4.16, 9.59, 4.53], [0.1, 9.62, 10.57], [2.07, 1.16, 9.36], [2.31, 0.81, 1.11], [1.65, 3.08, 0.01], [2.39, 0.72, 4.17], [8.51, 6.52, 4.51], [7.33, 2.25, 10.7], [0.59, 8.57, 8.1], [10.33, 4.37, 0.23], [4.5, 9.83, 9.28], [10.3, 4.52, 4.34], [10.51, 10.87, 8.13], [10.9, 2.5, 2.14], [0.3, 6.37, 6.22]], "Si": [[4.23, 9.9, 6.09], [5.75, 7.44, 2.61], [9.68, 5.79, 3.59], [10.52, 9.51, 9.02], [0.41, 7.47, 5.03], [4.68, 8.97, 10.7], [8.65, 7.67, 5.72], [3.28, 2.06, 4.26], [2.66, 1.68, 10.78], [0.48, 3.58, 1.1], [8.47, 2.55, 7.17], [5.01, 4.89, 1.41], [8.62, 1.37, 10.27], [2.38, 4.75, 3.07], [6.47, 0.67, 7.24], [6.07, 2.5, 2.95], [9.13, 5.45, 0.62], [4.16, 5.48, 7.49]], "Y": [[0.17, 2.06, 8.67], [10.53, 6.53, 8.36], [0.08, 0.15, 1.56], [2.76, 8.59, 8.5], [8.3, 8.74, 0.4], [3.48, 1.69, 7.63], [3.68, 7.35, 4.67], [5.86, 0.52, 10.24], [2.35, 5.0, 9.74], [3.4, 10.3, 2.55]]}}, "density": {"method": "The volume that VASP's r²SCAN+rVV10 gave after the learned potential's quench.", "known_error": "It was 4% from the measured density (root mean square) in 45 oxide glasses and dense films.", "g_per_cm3": 4.44}, "thermal_conductivity": {"method": "Calculated by the harmonic theory of Allen and Feldman, in r²SCAN+rVV10 without spin, by our plane-wave PAW DFT code. That relaxed the cell's atoms again at its volume, to 0.003 eV/Å, and found its force constants by perturbation theory, at 500 eV and Γ. They were interpolated to 4×4×4 wavevectors, with the long-ranged forces of the Born charges. A mode's diffusivity sums its couplings to the others by the heat flux, and we gave that sum's delta function a Gaussian's standard deviation of 1.2 meV, which is four spacings of the lower half of the modes. The modes have Bose–Einstein statistics, and the structure is frozen at every temperature. Anharmonicity, the long free paths of sound waves, any electrons' heat and a film's interfaces are left out.", "known_error": "It usually reads low, and it failed its check on films. For about 55 bulk oxide glasses at room temperature, it gave a median 0.8 of the measured value, and 0.65 to 1.1 for eight in ten. About a quarter of those were measured as diffusivities, which we multiplied by our own heat capacities. For 19 oxide and nitride films the median was 0.8 too, but that range was 0.5 to 1.6, and it predicted the changes between one laboratory's films no better than assuming none. In–Zn and In–Ga–Zn oxides read 0.45 to 0.75, and no oxide of Hf or Zr could be checked. Other temperatures are nearly unchecked, and the cold values can be much lower still, as Si₃N₄'s was at 100 K.", "at_300_k_w_per_m_k": 0.698, "along_x_y_and_z_at_300_k_w_per_m_k": [0.718, 0.703, 0.672], "by_temperature_w_per_m_k": {"100 K": 0.386, "150 K": 0.512, "200 K": 0.596, "250 K": 0.655, "300 K": 0.698, "400 K": 0.754, "500 K": 0.788, "600 K": 0.809}}, "dielectric_response": {"method": "Perturbation theory in r²SCAN+rVV10 by our DFT code, on a shifted 2×2×2 mesh, with the ions' part from the harmonic modes at Γ. One soft mode can dominate that part in a cell.", "known_error": "These weren't themselves checked against measurements. In 356 oxide cells both constants were a median 2% above those of a method in VASP, whose static constant erred by about 25% against measured oxides. That one was 1.6 to 1.8 times too high for five of nine films with much La or Zr, and only 0.4 to 0.6 of the four highest measured constants, those of Nb₂O₅, SrTa₂O₆, LaLuO₃ and a bismuth borate.", "electronic_dielectric_constant": 3.27, "static_dielectric_constant": 14.5, "mean_born_charges_e": {"La": 4.06, "O": -2.03, "Si": 3.24, "Y": 3.7}}, "run_times": ["r²SCAN+rVV10 relaxation, perturbation theory with a field and Allen–Feldman sums in our DFT code (99 atoms): 483 s on 16 vCPUs (AMD EPYC)."]}